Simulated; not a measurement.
{"formula": "Tl4La3NpS8", "space_group": "R-3m", "property": "magnetic ordering temperature, exchange couplings and magnons", "method": {"name": "r²SCAN+rVV10 fit to collinear orders' energies, with a classical Monte Carlo", "program": "The DFT code and UppASD 6.0.2", "known_error": "Our tests had too few crystals with such spins to give its error."}, "notes": ["These values belong to the calculated collinear order, which may well not be the real one, and another order would have others.", "The couplings are from the energies of collinear orders, with the relaxed crystal held. 6 runs were made, in cells of up to 32 atoms. The k-meshes have 12 to 16 points.", "The Curie–Weiss temperature is much rougher than an ordering temperature, and can have the wrong sign where couplings compete.", "With the same couplings, quantum spins S would have mean-field and Curie–Weiss temperatures (S + 1)/S times as large as these classical ones.", "The remaining notes are on the crystal's structure and ground state.", "A partly filled 5f shell has several states in r²SCAN, and a calculation can end in one that is up to 0.1 eV per atom above the lowest, with another gap and another ranking of the magnetic orders.", "The ground state's moments on neptunium are the spins alone, without the orbital moments that spin–orbit coupling brings. The real moments on neptunium, and their order, may be quite different, or they may vanish.", "r²SCAN puts the filled 5f levels of neptunium too high and the empty ones too low, so the real gap may be much wider than r²SCAN's.", "With spin–orbit coupling a gap in r²SCAN+rVV10 is usually too narrow, so it needn't be nearer the real one than the gap without.", "r²SCAN+rVV10 can choose the wrong magnetic order, or give one to a crystal that really has none."], "caution": "Some of these results are doubtful; see the notes after them.", "structure": {"cell": {"a": 8.442, "c": 22.092}, "sites": [["Tl", "3a", 0, 0, 0], ["Tl", "9e", 0.5, 0, 0], ["La", "9d", 0.5, 0, 0.5], ["Np", "3b", 0, 0, 0.5], ["S", "6c", 0, 0, 0.2364], ["S", "18h", 0.1634, 0.8366, 0.5687]], "relaxed_in": "r²SCAN+rVV10", "starting_structure": "a calculated one from the Alexandria database"}, "values": {"neel_temperature_K": null}, "ground_state": {"method": "r²SCAN+rVV10", "program": "dft", "energy_above_hull_meV_per_atom": 13, "magnetic_order": "antiferromagnetic"}, "notes_on_the_results": {"notes": ["Because of the f moments of Np, none of the figures below is given as a value.", "They are fitted to E = −Σ J e·e over pairs of unit vectors, so a positive J favours parallel spins. There are 2 couplings, out to 8.8 Å, which take in those of longer bonds. Of the couplings, 1 is too small to tell from none, and taken as none. The fit misses the energies by 0.03 meV per spin, where those energies span 1.2 meV per spin. So large a misfit could hide weak couplings that matter, so the results are rough. The spins are Np 4.0 μB, by the orders' net moments. Spin–orbit coupling is left out, and the functional describes the f moments of Np badly, so what follows may be far from the truth.", "The chief couplings in meV, each with the first atom's number of such neighbours and how their spins lie: Np–Np −0.30 (6 at 8.44 Å, 67% opposed).", "All of one atom's couplings add up to: Np +0.59 meV. In such a sum each counts as positive where it favours this order. In the model, parallel spins lie 1.2 meV per spin above this order, with the structure held.", "Cooled in UppASD, the model ends in a spiral or canted state, 0.15 meV per spin below this order. That gain is 33.3% of the cooled state's energy. In that state the Np–Np pairs at 8.44 Å that are parallel in this order have a mean cosine of −0.50, and the Np–Np pairs at 8.44 Å that are opposed in this order have a mean cosine of −0.50.", "In a classical Monte Carlo (UppASD) the cooled state orders at 1.1 K, against 3.4 K in mean field. That state isn't the collinear order that was calculated. In one direction its order has next to no stiffness, since its layers or chains are hardly coupled or since couplings cancel, and a lone layer or chain of such spins never quite orders. So the Monte Carlo's figure is only an estimate: the temperature at which the order spreads across the finite sample that was simulated, or across one of its layers. Whether and where the real crystal orders would depend on its anisotropy and on quantum fluctuations, which are left out. The Curie–Weiss temperature is −6.9 K for these classical spins.", "The remaining notes are on the crystal's structure and ground state.", "The spins lie 8.4 Å or more apart and hardly couple, so they would be paramagnetic at all but the lowest temperatures.", "The ground state's band edges weren't searched for again with spin–orbit coupling, so its gap with that may be too wide."]}, "run_times": {"this_property": ["r²SCAN+rVV10 single point, 6 runs (32 atoms, spin-polarised): from 52 s (16 k-points) to 1.7 min (15 k-points) on 16 vCPUs (Intel Xeon), summing to 7.4 min.", "UppASD, classical Heisenberg Monte Carlo temperature scan with the model's ground state (2 spins and 6 couplings per cell, supercells of some thousands of spins): 74 s on 16 vCPUs (AMD EPYC).", "Together these used 2.3 vCPU-hours."]}}